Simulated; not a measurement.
{"formula": "BaZnGaGe2", "space_group": "I-4m2", "property": "orbital make-up of the electronic states", "method": {"name": "r²SCAN, with Löwdin's projections of the states", "program": "our DFT code", "known_error": "In our tests on 61 crystals, our DFT code and VASP agreed within 0.05 eV on a centre and 1 point on a share nine times in ten, but another choice of orbitals often changes a share by 10 to 60% of itself, and typically moves a centre by 0.1 eV, or by 0.3 for an early metal's d and 0.7 for a metal's p."}, "notes": ["Our DFT code projects the states on free atoms' orbitals, made orthogonal by Löwdin's method, and our own script averages over energy, so counts and shares are approximate.", "A shell's centre is the mean energy of the middle 80% of its filled states, over all its element's atoms, and its marks are the means around their 10% and 90% points. Its count includes its share of the bonds, so a formally empty shell has one too.", "In our tests against measurement (in arXiv:1505.05245 and arXiv:2007.11150), r²SCAN put the d states of Zn and Cd 1.6 to 3.2 eV too high.", "Energies are from the Fermi level, and states are counted down to −17 eV. A shell may have gaps between its marks, so its centre is a mean and needn't be a level. Weight in a distant band can pull a mark far out, and the centre too.", "Densities of states are of both spins, and are converged to about 5%, except beside narrow peaks and in dips. Those at the Fermi level are averaged over about 0.1 eV, so beside a steep edge they take in its tail.", "The rest of the states lies in shells that aren't named, such as most elements' outer s, or in no orbital, as between the atoms. Most metals' empty p shells aren't projected on, so their neighbours' counts and shares take in part of that weight.", "The empty d shell of Ba is projected on for the shares, and not for the counts.", "The d shell of Ba is wide enough to take in part of the neighbours' states, so its weight at the Fermi level can be too high.", "These states are calculated without spin–orbit coupling, which would split Ba 5p."], "values": {"filled_shells": {"Ba 5p": {"electrons_per_atom": 6.0, "centre_eV": -14.22, "lower_mark_eV": -14.4, "upper_mark_eV": -13.1}, "Zn 3d": {"electrons_per_atom": 10.0, "centre_eV": -7.82, "lower_mark_eV": -8.1, "upper_mark_eV": -7.6}, "Ga 4s": {"electrons_per_atom": 1.3, "centre_eV": -6.39, "lower_mark_eV": -10.5, "upper_mark_eV": -1.4}, "Ga 4p": {"electrons_per_atom": 2.2, "centre_eV": -4.41, "lower_mark_eV": -10.8, "upper_mark_eV": -0.9}, "Ge 4s": {"electrons_per_atom": 1.5, "centre_eV": -8.97, "lower_mark_eV": -10.9, "upper_mark_eV": -3.9}, "Ge 4p": {"electrons_per_atom": 3.3, "centre_eV": -3.35, "lower_mark_eV": -7.6, "upper_mark_eV": -1.2}}, "states_at_the_fermi_level_per_eV_per_atom": 0.2, "mean_states_per_eV_per_atom_in_ranges_from_the_fermi_level": {"−1.5 to 0 eV": 0.24, "−0.3 to 0 eV": 0.2, "0 to 0.3 eV": 0.27, "0 to 1.5 eV": 0.45}, "shares_at_the_fermi_level_percent": {"Ge 4p": 29, "Ga 4p": 21, "Ba 5d": 19, "Ga 4s": 10, "Ge 4s": 8, "Zn 3d": 1, "the rest": 13}, "states_at_the_fermi_level_per_eV_per_atom_of_its_element": {"Ba 5d": 0.19, "Zn 3d": 0.005, "Ga 4s": 0.096, "Ga 4p": 0.21, "Ge 4s": 0.042, "Ge 4p": 0.15}}, "structure": {"cell": {"a": 4.713, "c": 10.085}, "sites": [["Ba", "2a", 0, 0, 0], ["Zn", "2c", 0, 0.5, 0.25], ["Ga", "2d", 0, 0.5, 0.75], ["Ge", "4e", 0, 0, 0.372]], "relaxed_in": "r²SCAN", "starting_structure": "a calculated one from the Alexandria database"}, "ground_state": {"method": "r²SCAN", "program": "our DFT code", "energy_above_hull_meV_per_atom": 65, "magnetic_order": "none"}, "notes_on_the_results": {"notes": ["Within 1.5 eV of the Fermi level the density of states, per eV and atom and averaged over about 0.1 eV, is highest (0.58) at +0.55 eV. Within 1.5 eV of the Fermi level it is lowest (0.19) at −0.10 eV."]}, "run_times": {"this_property": ["Our DFT code, r²SCAN single point with density of states, 2 runs (5 atoms, 8×8×8 k-mesh, 15×15×15 k-mesh for the density of states): 51 to 63 s each on 4 vCPUs (AMD EPYC).", "Of these, the runs added for the analysis of the shells (methods run: r²SCAN) used 3.4 vCPU-minutes.", "Of these, the runs added for the analysis of the Fermi level (methods run: r²SCAN) used 4.2 vCPU-minutes.", "A calculation may also rest on runs that weren't added for it."]}}